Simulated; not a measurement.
{"formula": "SrMgPdSi2", "space_group": "I-4m2", "property": "optical response and colour of a metal", "method": {"name": "r²SCAN", "program": "dft", "known_error": "In our tests on 21 metals, its reflectance near 633 nm missed the measured one by 4 percentage points in the median, but by 19 to 28 in copper, TiN and AuAl₂, and in an earlier test by 38 in VN."}, "notes": ["The spectrum is that of independent particles, without local fields or spin–orbit coupling. The free electrons' damping isn't calculated, but taken as 0.1 eV. The transitions between bands are smeared by 0.1 eV, and their lifetimes, which would smooth peaks and dips, are left out.", "A reflectance is a flat surface's at normal incidence, and the colour is that of its mirror reflection in daylight. They and ε are means over polarisations. The film is free-standing and has that mean ε, and the sunlight is AM1.5G. The sphere is far smaller than the wavelength, and a value for a range is a mean over photon energy. The dip is the lowest clear local minimum from 390 to 750 nm, and its place is only rough.", "The lowest plasmon is taken as the first energy at which ε₁ rises through zero with an ε₂ under 2, or under 5 if that zero is sharp. The strongest peak of energy loss can lie far higher. Over 8 eV ε₁ often grazes zero, so the plasmon can be many eV wide, and another zero could have counted. Its energy hasn't been tested against measurement."], "structure": {"cell": {"a": 4.267, "c": 10.861}, "sites": [["Sr", "2a", 0, 0, 0], ["Mg", "2c", 0, 0.5, 0.25], ["Pd", "2d", 0, 0.5, 0.75], ["Si", "4e", 0, 0, 0.3906]], "relaxed_in": "r²SCAN", "starting_structure": "a calculated one from the Open Quantum Materials Database"}, "values": {"unscreened_plasma_energy_of_free_electrons_eV": 4.4, "least_unscreened_plasma_energy_over_polarisations_eV": 4.31, "polarisation_of_plasmon_and_onset": "none, as they are those of the mean ε", "lowest_plasmon_eV": 14.2, "interband_onset_eV": null, "reflectance_percent": {"450 nm": 44, "550 nm": 42, "633 nm": 38, "650 nm": 37}, "permittivity_at_633_nm": {"ε1": 3.9, "ε2": 12}, "dip_in_reflectance": {"wavelength_nm": 740, "reflectance_percent": 37}, "interband_ε2": {"0.5 eV": 21, "0.75 eV": 28, "1 eV": 22, "1.25 eV": 13, "1.5 eV": 10, "2 eV": 12, "3 eV": 11, "5 eV": 7.4}, "colour_CIELAB": {"L*": 70, "a*": -1, "b*": -3, "C*": 3}, "sunlight_absorbed_by_an_opaque_piece_percent": 50, "daylight_through_a_10_nm_film_percent": 36, "width_of_hyperbolic_range_eV": 0.0, "absorption_of_a_small_sphere_in_water_um2_per_um3": {"400 to 700 nm": 17, "700 to 1350 nm": 11}, "mean_interband_ε2_from_800_to_2500_nm": 19}, "ground_state": {"method": "r²SCAN", "program": "dft", "energy_above_hull_meV_per_atom": 36, "magnetic_order": "none"}, "notes_on_the_results": {"notes": ["The free electrons' plasma energy is 4.40 eV (4.4 across c and 4.3 along c). The mean ε₁ first rises through zero at 1.59 eV, but with an ε₂ of 9.6 that is too damped to count as a plasmon. The lowest zero that is sharp, or has little loss, is the plasmon at 14.20 eV.", "Up to 8 eV, the mean ε₂ of the transitions between bands has local peaks of 28 at 0.8 eV, 12 at 2.2 eV and 12 at 4.3 eV. It is already over 1 at 0.3 eV, the lowest energy that is looked at, so no onset is given. A clear window, in which it stays under 1 just above the plasmon, is looked for only where the plasmon lies under 5 eV.", "At 633 nm, by axis, ε is 4.1 + 7.6i across c and 3.5 + 19i along c. Depending on the polarisation, it reflects 31% across c and 50% along c, a contrast of 19 points.", "Between 0.5 and 5 eV, a small sphere of it in water absorbs with its most prominent peak at 3.60 eV, where its cross-section for each volume is 35 μm² per μm³ and ε is 1.5 + 7.0i for the polarisation that absorbs most. By 5 eV that cross-section has risen further, to 70. The sphere's plasmon needs ε₁ near −3.5 and a small ε₂.", "From 2.11 eV to 3.18 eV, ε₁ is negative for one polarisation and positive for another, and that is the widest of several such stretches. But to count as hyperbolic it has to be larger in size than ε₂ in both, and no such range is 0.05 eV wide. Within that stretch it comes nearest at 2.84 eV, where ε is 4.0 + 13i across c and −2.8 + 10i along c."]}, "run_times": {"this_property": ["r²SCAN single point with independent-particle optics (5 atoms, 576 k-points, 64 bands, k·p interpolation between the k-points): 35 s on 4 vCPUs (AMD EPYC)."]}}